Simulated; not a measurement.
{"formula": "W2O3(PO4)2", "space_group": "Pnma", "property": "point defect", "of": {"defect": "Nb on W's site", "site": ["W", "4c", 0.1975, 0.25, 0.597]}, "method": {"name": "HSE06 supercell at one k-point, with the atoms held where r²SCAN left them after a search in PBEsol, and corrected for its size", "program": "VASP 6.6.1, with our DFT code for the band gap and the permittivities, and pydefect 0.10.1 for the correction", "known_error": "Only two deep acceptors' levels were checked, which were 0.06 and 0.13 eV deeper than measured; it binds localised holes less deeply than our study in r²SCAN, by up to 2 eV in the widest gaps."}, "notes": ["Where Nb has a partly filled d or f shell, its levels are less sure, since its structures and spins come from semilocal functionals, and a hybrid too can misplace such a shell.", "This Nb has no valence electron left to give once the defect's charge is −1, so at +1 the further holes are on the host's atoms. Only the nearest neighbours are listed, so longer bonds may be left out.", "In such a compound of W, HSE06's gap may be too wide as well as too narrow, and the levels' depths err with it.", "The remaining notes are on the crystal's structure and ground state.", "The gap in r²SCAN is typically 20 to 30% too narrow, by our tests."], "caution": "Some of these results are doubtful; see the notes after them.", "values": {"host_band_gap_eV": 3.96, "stable_charges": [2, 1, -1], "further_charges_may_be_stable": true, "transition_levels": [{"charges": "+2/+1", "above_valence_band_eV": 1.1, "below_conduction_band_eV": 2.86}, {"charges": "+1/-1", "above_valence_band_eV": 1.41, "below_conduction_band_eV": 2.55}]}, "structure": {"cell": {"a": 15.841, "b": 6.256, "c": 8.019}, "sites": [["W", "4c", 0.0606, 0.25, 0.2356], ["W", "4c", 0.1975, 0.25, 0.597], ["P", "4c", 0.2449, 0.25, 0.003], ["P", "4c", 0.4153, 0.25, 0.5915], ["O", "4c", 0.1043, 0.25, 0.6985], ["O", "4c", 0.1525, 0.25, 0.0399], ["O", "4c", 0.157, 0.25, 0.376], ["O", "4c", 0.2617, 0.25, 0.8148], ["O", "4c", 0.3278, 0.25, 0.5176], ["O", "4c", 0.4813, 0.25, 0.453], ["O", "4c", 0.4881, 0.25, 0.1097], ["O", "8d", 0.0683, 0.5556, 0.206], ["O", "8d", 0.2095, 0.556, 0.5818]], "relaxed_in": "r²SCAN", "starting_structure": "a calculated one from the Materials Project"}, "ground_state": {"method": "r²SCAN", "program": "our DFT code", "energy_above_hull_meV_per_atom": 0, "magnetic_order": "none"}, "notes_on_the_results": {"notes": ["Charges from +3 to −1 were calculated, in a supercell of 120 atoms whose images lie 10.2 Å apart. There, at one mean-value k-point, away from Γ, VASP relaxed 17 defect structures with PBEsol, and then, with r²SCAN, the best at each charge that the defect held. A relaxation stops, often at its first step in the second functional, once it is predicted to gain under 4 meV more in the first or 8 meV in the second, and that gain is counted. One that runs out of steps may have up to 50 meV left. The size correction (after Kumagai and Oba) uses a static permittivity of 11.0 to 12.2 by axis. Of two sites it is on the one that is lowest at a charge of −1, by 0.04 eV in PBEsol. Its other charges were started only there, and on another site its levels may differ.", "VASP then ran HSE06 on five of the defect's structures and on the perfect cell, with the atoms held. Those are the states that were stable in r²SCAN or might become so, with any other spin that lay lowest in PBEsol but that neither of the two could hold, and the hybrid hasn't tested any other charge. The valence-band top is the perfect cell's highest level, moved by r²SCAN's step from its k-point to the true top, and the gap of 4.0 eV is HSE06's by our DFT code. These values leave out spin–orbit coupling, which hardly changes the ground state's gap.", "As the Fermi level rises through the gap, the defect's charge goes from +2 to +1, then −1. (+2/+1) lies 1.10 eV above the valence-band top and 2.86 eV below the conduction-band bottom. (+1/−1) lies 1.41 eV above the valence-band top and 2.55 eV below the conduction-band bottom. It takes more than one electron at once, but there the charge 0 lies 0.03 eV higher, so near that a negative U isn't shown.", "Counting from the valence-band top, the study from r²SCAN's energies, in the same gap, has (+2/+1) at 1.11 eV; (+1/0) unsettled at 1.16 eV; (0/−1) at 1.51 eV. That study's energy at a charge of 0 isn't plain r²SCAN's, whose self-interaction tends to spread a carrier. The trapped hole's energy is taken from its orbital, as calculated in the same structure without that carrier.", "At a charge of −1, it has 5 O at 1.73 to 2.08 Å, where W had 5 O at 1.69 to 2.02 Å. At a charge of +1, it has 6 O at 1.89 to 2.13 Å, where W had 6 O at 1.69 to 2.16 Å, and lies 0.3 Å off the site, and one O atom has moved 1.0 Å off its site, and two O have formed a bond of 1.48 Å. At a charge of +2, with one unpaired electron and 92% of the atoms' spin on two O, it has 6 O at 1.87 to 2.20 Å, where W had 5 O at 1.69 to 2.02 Å, and lies 0.5 Å off the site, and one O atom has moved 1.0 Å off its site, and two O have formed a bond of 1.35 Å.", "At a charge of 0, HSE06 leaves a force of 1.4 eV/Å, net of any in the perfect cell, on an atom of a localised state that misses being stable by 0.03 eV, so that state might gain up to some tenths of an eV by relaxing. With self-interaction taken out, the study in r²SCAN traps a hole 1.51 eV from the valence-band top, at a charge of 0. Methods can differ by half an eV or more on such a carrier, even on one structure."]}, "run_times": {"this_property": ["Our DFT code, r²SCAN single point (60 atoms, 12 k-points): 30 s on 4 vCPUs (AMD EPYC).", "Our DFT code, HSE06 single point with band energies (60 atoms, 8 k-points, bands at 2 k-points): 3.2 min on 32 vCPUs (AMD EPYC).", "Our DFT code, r²SCAN single point with band energies (60 atoms, 30 k-points, bands at 4 k-points): 20 s on 16 vCPUs (AMD EPYC).", "Our DFT code, r²SCAN DFPT Γ-point phonons, permittivity and Born charges with their ground state (60 atoms, 12 k-points, further k-points of its own for the field's response): 6.3 min on 16 vCPUs (AMD EPYC).", "pydefect, finite-size charge corrections, 30 runs: 2 to 5 s each on 4 vCPUs, summing to 90 s.", "Its runs, timed or not, include those on the perfect crystal, and the semilocal search for the defect's structures."]}}